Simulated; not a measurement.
{"formula": "CrNi", "space_group": "P4/mmm", "property": "plasma frequency and Fermi velocity", "method": {"name": "r²SCAN", "program": "The DFT code and BoltzTraP2 26.3.1", "known_error": "In our tests on 28 metals, its plasma frequencies missed the measured ones by 13% in the median and were mostly too high, most of all in the magnets Fe and FeSn, at 1.7 and 2.6 times the measured."}, "notes": ["BoltzTraP2 interpolated the bands from 384 irreducible k-points. The sums over the Fermi surface are at 300 K, without spin–orbit coupling. The plasma frequency is Drude's, unscreened. All electrons are taken to have one mean free path λ, which isn't calculated. Correlations that make electrons heavier are left out.", "These are the figures of the magnetic order that is given, and can change much with that order.", "The remaining notes are on the crystal's structure and ground state.", "r²SCAN puts the magnetic metals Cr, Fe and Co too low in energy beside many of their compounds, so one that has been made can seem unstable, most of all where that element is among its competing phases.", "r²SCAN can give a metal moments that are too large, or that the real one lacks, and can choose the wrong order.", "r²SCAN's large moments on Cr made several metals' volumes over 5% too large in our tests."], "values": {"plasma_frequency_eV": 4.12, "rms_fermi_velocity_1e5_m_per_s": 3.12, "resistivity_times_mean_free_path_1e-16_ohm_m2": 9.73, "lowest_plasma_frequency_eV": 3.66, "highest_plasma_frequency_eV": 4.92, "resistivity_times_mean_free_path_along_best_axis_1e-16_ohm_m2": 6.74, "resistivity_times_mean_free_path_along_worst_axis_1e-16_ohm_m2": 12.5, "spin_polarisation_of_current_percent": 3}, "structure": {"cell": {"a": 2.515, "c": 3.683}, "sites": [["Cr", "1a", 0, 0, 0], ["Ni", "1d", 0.5, 0.5, 0.5]], "relaxed_in": "r²SCAN", "starting_structure": "a calculated one from the Open Quantum Materials Database"}, "ground_state": {"method": "r²SCAN", "program": "dft", "energy_above_hull_meV_per_atom": 3, "magnetic_order": "ferrimagnetic"}, "notes_on_the_results": {"notes": ["The plasma frequency is 3.66 eV in the ab plane and 4.92 along c, with a root mean square of 4.12.", "The resistivity times λ is 12.5 × 10⁻¹⁶ Ω m² in the ab plane and 6.74 along c, with a harmonic mean of 9.73.", "The mean plasma frequency is 2.96 eV for the majority spin and 2.87 eV for the minority spin, which add in squares. In these sums the two spins have 0.42 and 0.36 states per eV and atom, with root-mean-square velocities of 3.05 and 3.20 × 10⁵ m/s. With one relaxation time, the current's spin polarisation is 3%, in favour of the majority spin."]}, "run_times": {"this_property": ["r²SCAN single point with band energies (4 atoms, 4,394 k-points, bands at 150 k-points, spin-polarised): 27 s on 4 vCPUs (AMD EPYC).", "r²SCAN single point with band energies, 2 runs (4 atoms, 4,394 k-points, spin-polarised): 11 s (bands at 384 k-points) and 12 s (bands at 320 k-points) on 16 vCPUs (AMD EPYC).", "BoltzTraP2, band interpolation and Boltzmann transport, 2 runs (4 atoms): 8 s (13 bands, 150 irreducible k-points) and 10 s (12 bands, 384 irreducible k-points) on 4 vCPUs (AMD EPYC).", "Together these used 9.1 vCPU-minutes."]}}